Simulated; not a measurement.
{"formula": "Y2Ni3CuAl4", "space_group": "P-4m2", "property": "Bader charges", "method": {"name": "r²SCAN, with Bader's analysis of the density", "program": "our DFT code", "known_error": "In our tests on over 100 crystals, our DFT code's and VASP's mean charges of an element differed by 0.01 e in the median, and by about 0.3 e at most, in perchlorates, where our DFT code's match a calculation with all the electrons."}, "notes": ["Sites are numbered by element in the order of the structure's list, and are given only where an element's atoms differ by 0.05 e or more.", "A Bader charge is not an oxidation state: in a salt it's usually smaller, and in an alloy it also counts how the atoms share the space.", "Our own script averages the atoms' charges, and gives any maximum of the density on a bond between two like atoms of a non-metal or metalloid to those atoms.", "Electrons between the atoms, as in an electride, count as an atom's unless the density has a maximum there."], "values": {"mean_charges_e": {"Y": 1.72, "Ni": -2.36, "Cu": -1.49, "Al": 1.28}, "charges_of_unlike_sites_e": {"Ni1": -1.72, "Ni2": -2.68, "Al1": 1.33, "Al2": 1.32, "Al3": 1.24}, "mean_basin_volumes_Å3": {"Y": 15.5, "Ni": 24.5, "Cu": 20.4, "Al": 9.9}}, "structure": {"cell": {"a": 4.121, "c": 9.692}, "sites": [["Y", "2g", 0, 0.5, 0.2468], ["Ni", "1a", 0, 0, 0], ["Ni", "2g", 0, 0.5, 0.631], ["Cu", "1b", 0.5, 0.5, 0], ["Al", "1c", 0.5, 0.5, 0.5], ["Al", "1d", 0, 0, 0.5], ["Al", "2g", 0, 0.5, 0.8736]], "relaxed_in": "r²SCAN", "starting_structure": "a calculated one from the Alexandria database"}, "ground_state": {"method": "r²SCAN", "program": "our DFT code", "energy_above_hull_meV_per_atom": 68, "magnetic_order": "none"}, "run_times": {"this_property": ["Our DFT code, r²SCAN single point with Bader charges (10 atoms, 576 k-points): 47 s on 4 vCPUs (AMD EPYC)."]}}